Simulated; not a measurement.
{"material": "amorphous Al₆₂Lu₃₈ oxide", "nominal_atomic_percent": {"Al": 24.8, "Lu": 15.2, "O": 60.0}, "how_its_cells_were_made": "The learned potential PET-MAD-S 1.6 cooled 6 melts of about 100 atoms (starting temperature 3500 to 4200 K) at 77 to 93 K/ps, with its pressure corrected to DFT's, to 45% of their starting temperature, and then to 300 K in a few ps. VASP, in r²SCAN+rVV10 without spin, then relaxed each glass's atoms and volume at 0 K. Springs kept the hot anions from pairing. So fast a quench leaves more disorder than a real glass has, and the composition may really crystallise or unmix.", "cells": 6, "density": {"method": "The volume that VASP's r²SCAN+rVV10 gave after the learned potential's quench.", "known_error": "It was 4% from the measured density (root mean square) in 45 oxide glasses and dense films.", "g_per_cm3": 5.78}, "thermal_conductivity": {"method": "Calculated by the harmonic theory of Allen and Feldman, in r²SCAN+rVV10 without spin, by our plane-wave PAW DFT code. That relaxed each cell's atoms again at its volume, to 0.003 eV/Å, and found its force constants by perturbation theory, at 500 eV and Γ. They were interpolated to 4×4×4 wavevectors, with the long-ranged forces of the Born charges. A mode's diffusivity sums its couplings to the others by the heat flux, and we gave that sum's delta function a Gaussian's standard deviation of 1.3 meV, which is four spacings of the lower half of the modes. The modes have Bose–Einstein statistics, and the structure is frozen at every temperature. Anharmonicity, the long free paths of sound waves, any electrons' heat and a film's interfaces are left out.", "known_error": "It usually reads low, and it failed its check on films. For about 55 bulk oxide glasses at room temperature, it gave a median 0.8 of the measured value, and 0.65 to 1.1 for eight in ten. About a quarter of those were measured as diffusivities, which we multiplied by our own heat capacities. For 19 oxide and nitride films the median was 0.8 too, but that range was 0.5 to 1.6, and it predicted the changes between one laboratory's films no better than assuming none. In–Zn and In–Ga–Zn oxides read 0.45 to 0.75, and no oxide of Hf or Zr could be checked. Other temperatures are nearly unchecked, and the cold values can be much lower still, as Si₃N₄'s was at 100 K.", "numerical_tests": "In tests on three to fourteen oxide cells each, other k-points, a higher cutoff or HSE06 moved the value at 300 K by under 2%. Twice the atoms moved Al₂O₃'s by 2%, and SiO₂'s by −1 ± 8%. VASP's force constants, with our own sum, agreed within 3% in two cells.", "cautions": ["Some of these results are doubtful; see the notes after them."], "at_300_k_w_per_m_k": 0.817, "its_standard_error_over_the_cells": 0.01, "by_cell_at_300_k_w_per_m_k": {"1": 0.819, "2": 0.852, "3": 0.822, "4": 0.765, "5": 0.813, "6": 0.833}, "thermal_diffusivity_at_300_k_mm2_per_s": 0.345, "by_temperature_w_per_m_k": {"100 K": 0.351, "150 K": 0.517, "200 K": 0.648, "250 K": 0.745, "300 K": 0.817, "400 K": 0.911, "500 K": 0.964, "600 K": 0.997}, "notes_on_the_results": {"cautions": ["In cells 2 and 4, some interpolated modes away from Γ are imaginary, and are left out."]}}, "minimum_thermal_conductivity": {"method": "Cahill and Pohl's formula, for comparison, with the speeds of sound from Voigt's averages of VASP's r²SCAN+rVV10 elastic constants. For those a learned potential proposed how the ions follow a strain.", "known_error": "For about 75 oxides and nitrides, the value at 300 K was a median 1.0 times the measured one, and 0.7 to 1.6 for eight in ten. Such cells' Young's moduli average about a fifth under the measured ones, so the speeds are probably a tenth low.", "longitudinal_and_transverse_speeds_km_per_s": [5.33, 2.85], "at_300_k_w_per_m_k": 1.0, "at_high_temperature_w_per_m_k": 1.2}, "thermodynamics": {"method": "Our harmonic sums over the same r²SCAN+rVV10 modes of our DFT code, at constant volume.", "known_error": "They weren't checked against measurements. They leave out anharmonicity, expansion, the glass transition and the configurational entropy.", "heat_capacity_j_per_g_k": {"100 K": 0.155, "150 K": 0.239, "200 K": 0.31, "250 K": 0.366, "300 K": 0.409, "400 K": 0.468, "500 K": 0.502, "600 K": 0.524}, "vibrational_entropy_at_300_k_j_per_k_and_mole_of_atoms": 17.6, "zero_point_energy_mev_per_atom": 78.3}, "vibrations": {"method": "Our sums over the same harmonic r²SCAN+rVV10 modes and Allen–Feldman diffusivities of our DFT code, with the cells pooled. A participation ratio is 1 where all atoms share a mode's energy equally.", "known_error": "They weren't checked against measurements. In four cells of various glasses, VASP's wavenumbers agreed within about 5 cm⁻¹ (root mean square). So small a cell describes the lowest band poorly, and overstates a localised mode's participation ratio.", "columns": ["per cent of the modes", "their mean diffusivity in mm²/s", "per cent of the conductivity at 300 K", "their mean participation ratio at Γ", "per cent of the infrared intensity at Γ, by the Born charges of every cell"], "by_wavenumber_per_cm": {"0 to 100": [8.6, 0.501, 17.5, 0.14, 1.1], "100 to 200": [14.0, 0.335, 18.5, 0.29, 4.6], "200 to 300": [14.1, 0.357, 18.3, 0.43, 7.9], "300 to 400": [14.3, 0.371, 17.3, 0.43, 11.3], "400 to 500": [12.9, 0.34, 12.4, 0.38, 15.3], "500 to 600": [10.2, 0.283, 7.0, 0.33, 14.4], "600 to 700": [8.8, 0.233, 4.0, 0.27, 15.6], "700 to 800": [8.9, 0.219, 3.0, 0.23, 17.0], "800 to 900": [6.0, 0.224, 1.7, 0.16, 9.7], "900 to 1000": [2.0, 0.138, 0.3, 0.06, 2.9], "1000 to 1100": [0.2, 0.017, 0.0, 0.02, 0.3]}}, "dielectric_response": {"method": "Perturbation theory in r²SCAN+rVV10 by our DFT code, on a shifted 2×2×2 mesh, with the ions' part from the harmonic modes at Γ. One soft mode can dominate that part in a cell, so these are medians over every cell.", "known_error": "These weren't themselves checked against measurements. In 356 oxide cells both constants were a median 2% above those of a method in VASP, whose static constant erred by about 25% against measured oxides. That one was 1.6 to 1.8 times too high for five of nine films with much La or Zr, and only 0.4 to 0.6 of the four highest measured constants, those of Nb₂O₅, SrTa₂O₆, LaLuO₃ and a bismuth borate.", "electronic_dielectric_constant": 3.2, "static_dielectric_constant": 12.5, "mean_born_charges_e": {"Al": 2.73, "Lu": 3.5, "O": -2.01}}, "run_times": ["r²SCAN+rVV10 relaxation, perturbation theory with a field and Allen–Feldman sums in our DFT code, 6 runs (100 atoms): 505 to 661 s each on 16 vCPUs (AMD EPYC)."]}